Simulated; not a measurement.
{"formula": "HfRhSi", "space_group": "Pnma", "property": "optical response and colour of a metal", "method": {"name": "r²SCAN", "program": "dft", "known_error": "In our tests on 21 metals, its reflectance near 633 nm missed the measured one by 4 percentage points in the median, but by 19 to 28 in copper, TiN and AuAl₂, and in an earlier test by 38 in VN."}, "notes": ["The spectrum is that of independent particles, without local fields or spin–orbit coupling. The free electrons' damping isn't calculated, but taken as 0.1 eV. The transitions between bands are smeared by 0.1 eV, and their lifetimes, which would smooth peaks and dips, are left out.", "A reflectance is a flat surface's at normal incidence, and the colour is that of its mirror reflection in daylight. They and ε are means over polarisations. The film is free-standing and has that mean ε, and the sunlight is AM1.5G. The sphere is far smaller than the wavelength, and a value for a range is a mean over photon energy.", "The lowest plasmon is taken as the first energy at which ε₁ rises through zero with an ε₂ under 2, or under 5 if that zero is sharp. The strongest peak of energy loss can lie far higher. Over 8 eV ε₁ often grazes zero, so the plasmon can be many eV wide, and another zero could have counted. Its energy hasn't been tested against measurement."], "values": {"unscreened_plasma_energy_of_free_electrons_eV": 2.96, "least_unscreened_plasma_energy_over_polarisations_eV": 2.58, "polarisation_of_plasmon_and_onset": "along c", "lowest_plasmon_eV": 20.67, "interband_onset_eV": null, "reflectance_percent": {"450 nm": 44, "550 nm": 50, "633 nm": 54, "650 nm": 53}, "permittivity_at_633_nm": {"ε1": 6.1, "ε2": 23}, "interband_ε2": {"0.5 eV": 24, "0.75 eV": 17, "1 eV": 20, "1.25 eV": 26, "1.5 eV": 26, "2 eV": 23, "3 eV": 15, "5 eV": 8.4}, "colour_CIELAB": {"L*": 76, "a*": 2, "b*": 6, "C*": 6}, "sunlight_absorbed_by_an_opaque_piece_percent": 49, "daylight_through_a_10_nm_film_percent": 24, "width_of_hyperbolic_range_eV": 0.0, "absorption_of_a_small_sphere_in_water_um2_per_um3": {"400 to 700 nm": 13, "700 to 1350 nm": 3.9}, "mean_interband_ε2_from_800_to_2500_nm": 22}, "structure": {"cell": {"a": 6.491, "b": 3.899, "c": 7.407}, "sites": [["Hf", "4c", 0.0198, 0.25, 0.1854], ["Rh", "4c", 0.1489, 0.25, 0.5663], ["Si", "4c", 0.2738, 0.25, 0.8835]], "relaxed_in": "r²SCAN", "starting_structure": "a calculated one from the Materials Project"}, "ground_state": {"method": "r²SCAN", "program": "dft", "energy_above_hull_meV_per_atom": 0, "magnetic_order": "none"}, "notes_on_the_results": {"notes": ["The free electrons' plasma energy is 2.96 eV (2.6 along a, 3.0 along b and 3.2 along c). The plasmon is given for light polarised along c, where the crystal conducts best. That polarisation's ε₁ first rises through zero at 0.75 eV, but with an ε₂ of 15 that is too damped to count as a plasmon. The lowest zero that is sharp, or has little loss, is the plasmon at 20.67 eV.", "Up to 8 eV, the mean ε₂ of the transitions between bands has a local peak of 27 at 1.4 eV. For light polarised along c, the ε₂ of the transitions between bands is already over 1 at 0.3 eV, the lowest energy that is looked at, so no onset is given. A clear window, in which it stays under 1 just above the plasmon, is looked for only where the plasmon lies under 5 eV.", "At 633 nm, by axis, ε is −1.9 + 23i along a, 5.8 + 23i along b and 14 + 22i along c. Depending on the polarisation, it reflects 58% along a, 53% along b and 50% along c, a contrast of 7 points by the unrounded values.", "The absorption of a small sphere of it in water has no strong, clear peak between 0.5 and 5 eV, but rises to 48 μm² per μm³ by 5 eV. The sphere's plasmon needs ε₁ near −3.5 and a small ε₂.", "From 3.11 eV to 3.68 eV, ε₁ is negative for one polarisation and positive for another, and that is the widest of several such stretches. But to count as hyperbolic it has to be larger in size than ε₂ in both, and no such range is 0.05 eV wide. Within that stretch it comes nearest at 3.52 eV, where ε is 4.5 + 13i along a, 1.6 + 15i along b and −1.6 + 13i along c."]}, "run_times": {"this_property": ["r²SCAN single point with independent-particle optics (12 atoms, 320 k-points, 97 empty bands): 32 min on 4 vCPUs (AMD EPYC)."]}}